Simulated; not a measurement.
{"material": "amorphous SiO₂/largely crystalline HfO₂ with an oxide layer of Te", "family": "dipole layers between amorphous silica and largely crystalline hafnia", "design": {"dopant": "Te", "codopant": null, "share": 50}, "added_cations_1e14_per_cm2": {"Te": 7.26}, "method": "Learned potentials made this structure. NEP89 quenched the two films, and PET-MAD relaxed them, and then, with every mass set to 25 u, melted the middle of the stack at 5000 K, held it at 3200 K for 4.5 ps, cooled it to 1400 K in 9 ps and then to 100 K, and relaxed it. r²SCAN at 500 eV (PAW, Γ point, dipole correction) then relaxed it for up to 12 steps, towards 0.12 eV/Å. Atoms tagged 0 stayed where the potentials put them, and those tagged 2 moved as one body. The undoped stacks' and crystalline oxides' values were calculated beforehand in the DFT code, with the same PAW files. A threshold shift is the vacuum step of a blank, which is the same stack with a layer of HfO₂, less this stack's.", "check_against_measurements": "This method missed its check: for six elements, differences between mean shifts were 0.32 V off, where 0.25 was allowed and predicting no change gives 0.44. That supports a large change's direction, and not its size. The other quantities are unchecked. No measured shift was compared for Te.", "limits": "There is no silicon channel, gate metal or fixed charge, and the layer was put at the interface by hand. The potentials have no explicit long-range electrostatics. PET-MAD's energies favour large dipoles more than r²SCAN's do, so it probably exaggerates differences between layers. The slab's free faces can set its gap. The melt's height is fixed by an assumed volume for each oxide, which the added thickness mostly repeats.", "note": "This is one small glass. Its step scatters from glass to glass by 0.6 to 1.2 V, depending on the layer, so only the mean of many is a prediction. A state's shares are as the DFT code divides it among the atoms, and another division would give other shares.", "zero_of_the_shifts": "The blank only adds HfO₂ to HfO₂, which should shift nothing, yet its vacuum step lies 0.26 ± 0.05 V from that of the stack with no layer, for an unknown cause. So the zero of these shifts is unsure by about that much, and those from the blank were mostly more negative than the measured ones.", "threshold_shift_of_all_cells_V": {"mean": -0.907, "standard_error": 0.072, "cells": 128, "mean_from_the_stack_with_no_layer": -0.642}, "r2SCAN": {"vacuum_step_hafnia_less_silica_eV": -0.896, "slab_gap_eV": 3.059, "highest_filled_state_shares": {"O": 0.78, "Si": 0.01, "Hf": 0.01, "Te": 0.19}, "lowest_empty_state_shares": {"O": 0.41, "Si": 0.01, "Hf": 0.02, "Te": 0.56}, "threshold_shift_V": -0.394, "largest_force_left_eV_per_angstrom": 0.112, "dopants": {"Te": {"effective_coordination_number": 3.52, "oxygen_bond_angstrom": 1.94, "share_of_its_oxygens_on_Si": 0.2, "share_of_its_oxygens_on_Hf": 0.6}}, "Si_O_Si_bridges": 45, "oxygens_on_one_Si": 6, "O_O_bonds": 0}, "structure_from_the_learned_potentials": {"cell_angstrom": [10.5, 10.5, 30.0], "elements": "O Si O Si O O O Si Si Si Si O O O O O O O Si O O O O O O O O Si Si O O O Si Si Si Si O O O O O Si O Si Si O O Si O O O Si Si Si O O Si O O O O O O O O O O Si Si O O Si O O O Hf Hf O O O O Hf Hf O O Hf O O O Hf Hf O Hf O O O O O O Hf Hf Hf O Hf Hf O O O O O O O O O Hf Hf Hf O O O O Hf Hf O O O Hf O O Hf O Hf Hf O Hf O O O O Hf O O O O O Te Te O O O O Te O O O O O Te O O Te O Te O O O Te Te", "tags": "000111001000100001110011001000101100001100001110000111111100111110111110122111221122221221111121112222111211111111122221222222111121212122122222111111111111111111111111", "positions_angstrom": [[5.39, 8.342, 5.826], [2.246, 3.444, 5.91], [2.34, 6.485, 7.894], [2.546, 9.075, 11.401], [8.981, 5.349, 10.577], [8.957, 8.729, 18.711], [1.194, 2.421, 5.192], [0.856, 8.887, 6.408], [7.559, 4.788, 10.051], [4.861, 2.137, 6.524], [2.404, 6.354, 6.265], [0.125, 1.775, 7.517], [9.782, 8.979, 10.192], [1.341, 10.381, 5.971], [5.27, 7.155, 8.141], [6.27, 3.005, 6.536], [5.158, 4.375, 8.385], [3.083, 4.213, 9.83], [2.955, 1.6, 10.798], [5.306, 6.738, 12.797], [3.773, 2.955, 5.617], [7.704, 4.504, 8.42], [9.113, 9.704, 12.664], [8.874, 3.933, 13.076], [3.962, 6.274, 5.896], [1.108, 8.76, 8.006], [2.476, 8.162, 10.061], [6.443, 4.4, 7.389], [5.823, 9.786, 6.44], [7.312, 9.922, 5.851], [7.605, 10.306, 10.504], [1.628, 7.661, 5.67], [3.701, 6.662, 13.043], [7.771, 2.978, 12.42], [0.986, 2.712, 8.497], [5.941, 8.342, 8.997], [6.418, 5.698, 6.397], [5.719, 9.681, 8.068], [6.542, 2.667, 13.44], [1.092, 9.504, 11.946], [4.353, 1.982, 8.075], [0.433, 1.247, 6.014], [5.031, 0.62, 5.966], [8.786, 10.09, 6.403], [10.14, 8.852, 11.78], [5.496, 8.259, 10.562], [3.189, 8.119, 12.527], [1.553, 7.498, 8.907], [9.752, 8.802, 6.14], [9.444, 0.815, 5.552], [1.853, 4.984, 5.575], [2.502, 4.244, 11.362], [0.007, 5.158, 10.144], [6.238, 7.129, 11.525], [3.216, 0.052, 11.195], [2.49, 2.7, 11.952], [7.927, 0.114, 12.068], [4.428, 2.224, 10.423], [0.121, 3.906, 9.144], [8.699, 10.322, 8.019], [7.572, 8.165, 8.993], [6.447, 5.876, 10.499], [3.012, 4.782, 17.486], [0.407, 6.58, 9.529], [1.795, 1.782, 9.617], [2.088, 3.343, 7.509], [0.96, 4.76, 11.385], [8.459, 9.47, 9.386], [4.259, 3.243, 9.139], [7.234, 3.481, 10.951], [8.541, 1.587, 12.136], [5.295, 6.881, 6.54], [8.125, 2.91, 17.702], [7.694, 0.711, 24.804], [7.366, 9.461, 22.99], [7.266, 4.437, 18.696], [7.173, 7.754, 19.334], [5.777, 7.695, 21.141], [10.135, 0.716, 24.753], [4.837, 9.467, 22.794], [0.613, 5.695, 19.107], [1.92, 0.854, 19.38], [1.003, 4.21, 23.279], [2.443, 4.209, 24.806], [4.884, 7.715, 24.752], [8.84, 5.961, 24.379], [5.991, 0.854, 21.209], [7.694, 4.21, 24.808], [2.116, 2.46, 22.991], [9.833, 2.366, 20.72], [1.995, 4.281, 19.558], [10.297, 9.395, 16.514], [1.935, 5.599, 15.823], [8.845, 0.706, 20.38], [2.444, 0.71, 24.805], [8.542, 6.089, 18.543], [3.216, 2.631, 18.863], [0.684, 2.52, 19.189], [7.366, 2.462, 22.992], [3.588, 5.96, 24.38], [3.589, 9.459, 24.379], [6.253, 4.212, 23.28], [0.767, 7.641, 20.931], [9.76, 5.848, 20.53], [9.748, 9.437, 20.512], [2.116, 9.461, 22.991], [3.495, 4.088, 20.928], [8.674, 4.072, 20.276], [1.77, 3.703, 15.294], [6.034, 4.19, 21.162], [9.541, 3.35, 15.631], [8.756, 7.515, 14.99], [0.814, 9.646, 19.269], [2.994, 6.217, 19.917], [4.753, 2.465, 20.665], [1.003, 0.711, 23.28], [8.84, 2.461, 24.381], [10.135, 4.216, 24.75], [10.089, 2.468, 22.795], [0.677, 4.224, 21.183], [7.694, 7.71, 24.805], [1.004, 7.711, 23.277], [8.839, 9.46, 24.38], [2.444, 7.709, 24.803], [10.088, 9.47, 22.794], [10.087, 5.97, 22.794], [4.93, 9.667, 20.674], [5.663, 9.842, 15.569], [2.103, 0.475, 17.331], [4.794, 5.799, 20.768], [2.116, 5.959, 22.991], [9.33, 7.666, 16.982], [6.253, 7.711, 23.279], [0.812, 0.832, 21.174], [6.253, 0.71, 23.279], [8.615, 7.592, 20.868], [7.366, 5.96, 22.993], [10.135, 7.716, 24.75], [4.182, 7.885, 17.088], [3.589, 2.46, 24.381], [4.838, 2.466, 22.797], [4.884, 4.215, 24.752], [4.885, 0.712, 24.751], [4.837, 5.969, 22.796], [3.28, 5.329, 12.228], [4.44, 3.364, 17.325], [1.349, 10.177, 15.809], [5.65, 2.991, 18.877], [7.896, 1.027, 15.376], [6.607, 10.454, 13.039], [5.872, 4.578, 16.982], [0.235, 3.456, 14.082], [0.542, 6.71, 16.624], [6.138, 9.407, 19.195], [0.246, 5.392, 14.26], [3.222, 6.468, 14.565], [10.273, 7.361, 12.433], [5.607, 7.922, 15.962], [3.213, 8.854, 20.024], [7.129, 7.8, 17.145], [1.905, 7.741, 19.292], [6.02, 6.014, 19.211], [9.19, 1.764, 16.647], [0.364, 1.144, 15.17], [7.632, 7.597, 12.179], [3.562, 0.796, 20.537], [6.132, 1.027, 14.566], [8.88, 6.477, 13.432]]}, "structure_after_r2SCAN": {"cell_angstrom": [10.5, 10.5, 30.0], "elements": "O Si O Si O O O Si Si Si Si O O O O O O O Si O O O O O O O O Si Si O O O Si Si Si Si O O O O O Si O Si Si O O Si O O O Si Si Si O O Si O O O O O O O O O O Si Si O O Si O O O Hf Hf O O O O Hf Hf O O Hf O O O Hf Hf O Hf O O O O O O Hf Hf Hf O Hf Hf O O O O O O O O O Hf Hf Hf O O O O Hf Hf O O O Hf O O Hf O Hf Hf O Hf O O O O Hf O O O O O Te Te O O O O Te O O O O O Te O O Te O Te O O O Te Te", "tags": "000111001000100001110011001000101100001100001110000111111100111110111110122111221122221221111121112222111211111111122221222222111121212122122222111111111111111111111111", "positions_angstrom": [[5.39, 8.342, 5.826], [2.246, 3.444, 5.91], [2.34, 6.485, 7.894], [2.524, 9.098, 11.394], [8.969, 5.376, 10.542], [8.869, 9.237, 18.55], [1.194, 2.421, 5.192], [0.856, 8.887, 6.408], [7.542, 4.839, 10.029], [4.861, 2.137, 6.524], [2.404, 6.354, 6.265], [0.125, 1.775, 7.517], [9.772, 9.026, 10.193], [1.341, 10.381, 5.971], [5.27, 7.155, 8.141], [6.27, 3.005, 6.536], [5.158, 4.375, 8.385], [3.096, 4.223, 9.832], [2.939, 1.623, 10.802], [5.303, 6.754, 12.786], [3.773, 2.955, 5.617], [7.704, 4.504, 8.42], [9.114, 9.835, 12.648], [8.751, 4.106, 12.96], [3.962, 6.274, 5.896], [1.108, 8.76, 8.006], [2.457, 8.172, 10.063], [6.443, 4.4, 7.389], [5.823, 9.786, 6.44], [7.312, 9.922, 5.851], [7.606, 10.387, 10.5], [1.628, 7.661, 5.67], [3.699, 6.703, 13.021], [7.683, 3.092, 12.353], [0.986, 2.712, 8.497], [5.941, 8.342, 8.997], [6.418, 5.698, 6.397], [5.719, 9.681, 8.068], [6.416, 2.818, 13.325], [1.074, 9.501, 11.962], [4.353, 1.982, 8.075], [0.433, 1.247, 6.014], [5.031, 0.62, 5.966], [8.786, 10.09, 6.403], [10.095, 8.909, 11.786], [5.448, 8.294, 10.543], [3.212, 8.163, 12.501], [1.553, 7.498, 8.907], [9.752, 8.802, 6.14], [9.444, 0.815, 5.552], [1.853, 4.984, 5.575], [2.496, 4.273, 11.358], [-0.006, 5.171, 10.132], [6.21, 7.188, 11.51], [3.185, 0.079, 11.206], [2.478, 2.73, 11.946], [7.906, 0.227, 12.067], [4.421, 2.223, 10.425], [0.121, 3.906, 9.144], [8.699, 10.322, 8.019], [7.568, 8.193, 9.021], [6.45, 5.943, 10.482], [2.826, 5.279, 17.299], [0.391, 6.589, 9.505], [1.788, 1.789, 9.616], [2.088, 3.343, 7.509], [0.961, 4.803, 11.369], [8.444, 9.511, 9.403], [4.264, 3.241, 9.144], [7.159, 3.514, 10.861], [8.497, 1.711, 12.144], [5.295, 6.881, 6.54], [7.976, 3.464, 17.778], [7.549, 1.315, 24.603], [7.22, 10.065, 22.79], [7.0, 4.96, 18.826], [7.034, 8.318, 19.192], [5.693, 8.274, 20.964], [9.989, 1.32, 24.552], [4.692, 10.071, 22.594], [0.446, 6.288, 18.918], [1.711, 1.498, 19.118], [0.858, 4.815, 23.079], [2.298, 4.814, 24.605], [4.739, 8.319, 24.552], [8.694, 6.565, 24.179], [5.804, 1.452, 21.016], [7.548, 4.815, 24.607], [1.971, 3.065, 22.791], [9.678, 2.944, 20.528], [1.822, 4.851, 19.368], [10.17, 9.794, 16.37], [1.668, 5.904, 15.677], [8.73, 1.25, 20.203], [2.298, 1.314, 24.605], [8.355, 6.597, 18.519], [3.02, 3.203, 18.685], [0.442, 3.125, 18.926], [7.221, 3.066, 22.792], [3.443, 6.564, 24.18], [3.444, 10.063, 24.179], [6.108, 4.816, 23.08], [0.624, 8.18, 20.737], [9.612, 6.442, 20.362], [9.615, 9.976, 20.335], [1.97, 10.065, 22.79], [3.346, 4.654, 20.748], [8.513, 4.657, 20.252], [1.497, 3.932, 15.349], [5.9, 4.798, 20.841], [9.237, 3.669, 15.522], [8.642, 7.832, 14.891], [0.776, 10.201, 19.193], [2.811, 6.698, 19.655], [4.524, 2.991, 20.455], [0.857, 1.315, 23.079], [8.694, 3.065, 24.18], [9.989, 4.82, 24.549], [9.943, 3.072, 22.595], [0.538, 4.799, 20.985], [7.549, 8.315, 24.604], [0.858, 8.315, 23.077], [8.694, 10.065, 24.179], [2.298, 8.313, 24.603], [9.942, 10.074, 22.593], [9.942, 6.574, 22.594], [4.801, 10.226, 20.472], [5.403, 10.075, 15.412], [1.854, 1.016, 17.101], [4.584, 6.428, 20.572], [1.971, 6.564, 22.79], [9.183, 8.072, 16.866], [6.108, 8.315, 23.079], [0.724, 1.535, 20.967], [6.107, 1.314, 23.078], [8.474, 8.204, 20.746], [7.221, 6.564, 22.793], [9.989, 8.32, 24.55], [4.038, 8.336, 17.101], [3.443, 3.064, 24.181], [4.693, 3.071, 22.596], [4.738, 4.819, 24.552], [4.739, 1.316, 24.551], [4.692, 6.574, 22.595], [3.272, 5.358, 12.227], [4.29, 3.91, 17.131], [1.136, 10.636, 15.617], [5.456, 3.44, 18.687], [7.338, 1.508, 15.61], [6.593, 10.591, 13.035], [5.672, 5.151, 16.904], [0.058, 3.616, 14.078], [0.381, 7.127, 16.455], [6.029, 9.985, 19.004], [0.048, 5.595, 14.223], [3.16, 6.563, 14.526], [10.15, 7.417, 12.428], [5.406, 8.207, 15.932], [3.168, 9.131, 20.083], [6.995, 8.274, 17.018], [1.803, 8.301, 19.131], [5.814, 6.625, 19.032], [8.792, 2.225, 16.672], [0.031, 1.503, 14.993], [7.581, 7.73, 12.134], [3.419, 1.266, 20.166], [5.847, 1.224, 14.402], [8.744, 6.622, 13.479]]}, "run_times": ["melt and quench of 2 cells with the learned potential PET-MAD, 64 runs (168 atoms): 2,813 to 6,024 s each on 4 vCPUs (AMD EPYC, Intel Xeon).", "r²SCAN relaxation, 128 runs (168 atoms): 122 to 810 s each on 16 vCPUs (AMD EPYC, Intel Xeon).", "HSE06 single point, 4 runs (168 atoms): 427 to 714 s each on 16 vCPUs (AMD EPYC, Intel Xeon)."]}